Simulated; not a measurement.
{"formula": "ZnInGaO4", "space_group": "R3m", "property": "point defect", "of": {"defect": "Nb on Zn's site"}, "method": {"name": "HSE06 supercell at one k-point, with the atoms relaxed from where r²SCAN left them after a search in PBEsol, and corrected for its size, with r²SCAN's changes of energy in a larger supercell of 175 atoms", "program": "VASP 6.6.1, with our DFT code for the band gap and the permittivities, and pydefect 0.10.1 for the correction", "known_error": "Twelve levels of V to Ni in five semiconductors, none an oxide or halide, lay 0.2 eV too near the valence band on average and up to 0.75; those tests had no larger supercell, no relaxation in the hybrid and no 4d or 5d guest. This method failed a later check on impurities of many sorts, though it would have passed without the cases in Ge. It missed 11 of 52 measured levels, and we allowed at most a fifth. With each missed one put at a band edge, it was off by 17% of the gap on average, and a guess of mid-gap by 24%. That leaves out 54 more, which it hadn't settled or hadn't been run for. Of the 33 in hosts other than Ge it missed 2, and was off by 9%, against that guess's 24%."}, "notes": ["Charges from +3 to +1 were calculated, in a supercell of 63 atoms whose images lie 9.9 Å apart. There, at one mean-value k-point, away from Γ, VASP relaxed eleven defect structures with PBEsol, and then, with r²SCAN, the best at each charge that the defect held. A relaxation stops, often at its first step in the second functional, once it is predicted to gain under 4 meV more in the first or 8 meV in the second, and that gain is counted. One that runs out of steps may have up to 50 meV left. The size correction (after Kumagai and Oba) uses a static permittivity of 9.4 to 13.0 by axis.", "Where Nb has a partly filled d or f shell, its levels are less sure, since its starting structures and spins come from semilocal functionals, and a hybrid too can misplace such a shell.", "Each charge's spin was chosen at a k-point that splits degenerate levels, and in PBEsol unless another came close there, so a higher one may be the true one. Only the nearest neighbours are listed, so longer bonds may be left out.", "The remaining notes are on the crystal's structure and ground state.", "The gap of an oxide of Zn, Cd, In or tetravalent Sn in r²SCAN is often half the real one."], "caution": "Some of these results are doubtful; see the notes after them.", "values": {"host_band_gap_eV": 3.03, "stable_charges": null, "transition_levels": [{"charges": "+3/+2", "above_valence_band_eV": null, "below_conduction_band_eV": null}, {"charges": "+2/+1", "above_valence_band_eV": null, "below_conduction_band_eV": null}, {"charges": "+1/0", "above_valence_band_eV": null, "below_conduction_band_eV": null}]}, "structure": {"cell": {"a": 3.311, "c": 25.764}, "sites": [["Zn", "3a", 0, 0, 0], ["In", "3a", 0, 0, 0.2157], ["Ga", "3a", 0, 0, 0.4316], ["O", "3a", 0, 0, 0.0977], ["O", "3a", 0, 0, 0.3553], ["O", "3a", 0, 0, 0.5074], ["O", "3a", 0, 0, 0.9235]], "relaxed_in": "r²SCAN", "starting_structure": "a calculated one from the Materials Project"}, "ground_state": {"method": "r²SCAN", "program": "our DFT code", "energy_above_hull_meV_per_atom": 22, "magnetic_order": "none"}, "notes_on_the_results": {"notes": ["VASP then relaxed the perfect cell and two of the defect's structures in HSE06, on the same lattice. The perfect cell's atoms moved by up to 0.02 Å, which gained 0.02 eV, and the defect's structures were given the same moves beforehand. The valence-band top is the perfect cell's highest level, moved by r²SCAN's step from its k-point to the true top. The gap of 3.03 eV is HSE06's by our DFT code on r²SCAN's structure, plus the 0.02 eV by which relaxing widened it at the cell's k-point.", "With r²SCAN, VASP also relaxed the states that are stable or nearly so in a larger supercell, of 175 atoms whose images lie 12.8 Å apart, and corrected them likewise. That changed their energies by −0.19 eV at +3 and −0.08 eV at +2. HSE06 wasn't run in that cell, and its energies at those charges are given the same changes. A still larger cell might move a level by up to as much again, either way.", "As the Fermi level rises through the gap, the defect's charge seems to go from +3 to +2, then +1, then 0. (+3/+2) isn't settled: at a charge of +2, the study in r²SCAN, with self-interaction taken out, traps its electron, and the hybrid binds it less than that study does, and by under 0.6 eV if at all, starting from a structure from that study. (+2/+1) isn't settled: at a charge of +2, the study in r²SCAN, with self-interaction taken out, traps its electron, and the hybrid binds it less than that study does, and by under 0.6 eV if at all, starting from a structure from that study. (+1/0) isn't settled: at a charge of +1, a further electron may well be held like the one before it, but this method can't show by how much. It isn't known whether the defect can turn negative.", "Counting from the valence-band top, the study from r²SCAN's energies, in HSE06's gap of 3.01 eV on r²SCAN's structure, has (+3/+2) at 2.37 eV; (+2/+1) not settled; (+1/0) not settled. That study's energy at a charge of +2 isn't plain r²SCAN's, whose self-interaction tends to spread a carrier. The trapped electron's energy is taken from its orbital, as calculated in the same structure without that carrier. Not all of that study's levels are settled.", "At a charge of +3, it has 4 O at 1.88 Å, where Zn had 4 O at 1.99 Å.", "The defect's own relaxation in HSE06 gained 0.04 eV at +3. With self-interaction taken out, the study in r²SCAN traps an electron 0.64 eV from the conduction-band bottom, at a charge of +2. Methods can differ by half an eV or more on such a carrier, even on one structure.", "These further numbers aren't settled. A state at a charge of +2 isn't counted, since a carrier is bound less than in r²SCAN with its self-interaction taken out. If it is counted, then by HSE06's own states, at +3 and +2, (+3/+2) lies 0.25 eV below the conduction-band bottom.", "HSE06 often makes so wide a gap too narrow, by a few tenths of an eV or, in the widest, by over 2 eV, so levels may lie further from one edge or both than is given, and one just inside the true gap may be missed.", "This defect has settled charges or levels only in r²SCAN, so no other functional confirms them. The defect wasn't calculated in DD-RSH-CAM.", "Across a series of dopants on Zn's site in this crystal, r²SCAN, HSE06 and DD-RSH-CAM mostly agree on the trend of the levels that all three give as values. Among 15 dopants, 74 pairs of those levels have the same charges and lie at least 5% of the gap apart in some functional, and all three put 62 of these pairs in the same order. That leaves out any level that one of them doesn't settle, on which they may agree less. On whether a dopant can turn positive, negative, both or neither anywhere in the gap, they agree for 13 of the 15 whose stable charges all three give."]}, "run_times": {"this_property": ["Our DFT code, r²SCAN single point (7 atoms, 121 k-points): 4 s on 4 vCPUs (AMD EPYC).", "Our DFT code, HSE06 single point with band energies (7 atoms, 121 k-points, bands at 3 k-points): 31 s on 16 vCPUs (AMD EPYC).", "Our DFT code, r²SCAN single point with band energies (7 atoms, 432 k-points, bands at 4 k-points): 5 s on 4 vCPUs (AMD EPYC).", "Our DFT code, r²SCAN DFPT Γ-point phonons, permittivity and Born charges with their ground state (7 atoms, 256 k-points, further k-points of its own for the field's response): 15 s on 16 vCPUs (AMD EPYC).", "pydefect, finite-size charge corrections, 19 runs: 2 to 4 s each on 4 vCPUs, summing to 43 s.", "Its runs, timed or not, include those on the perfect crystal, and the semilocal search for the defect's structures."]}}